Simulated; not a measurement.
{"formula": "CsDyZnTe3", "space_group": "Cmcm", "property": "relaxed structure and ground state", "method": {"name": "BLYP", "program": "our DFT code", "in_general": "The crystal is relaxed with density functional theory in our DFT code, a plane-wave PAW code, using BLYP, a GGA functional, with spin. DFT starts from a learned potential's guess (PET-MAD or PET-OMat) where that lies near the starting structure, and from the starting structure too where the guess goes far. A few collinear magnetic orders are tried wherever a moment survives, and the relaxation keeps the starting symmetry unless such an order lowers it. All this is at 0 K, for perfectly ordered crystals, without zero-point energy, spin–orbit coupling, a Hubbard U or long-range dispersion forces.", "caveats": ["Holding 4f in the core can leave false steps in formation energy against La and Lu, which keep it in the valence. We haven't measured them in BLYP. A frozen 4f shell overstates the lanthanides' contraction. In our r²SCAN tests against measured cells, insulators' volumes were typically 2% too large with Pr or Nd and 1 to 2% too small with Dy to Tm, against 0.5% too large with Y, La or Lu.", "Spin–orbit coupling, which is left out, may narrow this gap. In our tests on 257 tellurides, pooled over methods from PBE and r²SCAN to hybrids and G₀W₀, it took 0.2 eV off the gap in the median, and up to 0.6.", "Our PAW files hold the 4f electrons of Dy in the core, as those of a trivalent ion, so its 4f moments and levels are left out unless a method treats that shell by name."]}, "notes": ["Dy is calculated as trivalent, with its 4f electrons held in the core, so their moment and levels are left out. Its PAW file is pslibrary's, regenerated by Quantum ESPRESSO 7.5's atomic code with an added f projector that was set by agreement with VASP.", "Holding 4f in the core can leave false steps in formation energy against La and Lu, which keep it in the valence. We haven't measured them in BLYP. A frozen 4f shell overstates the lanthanides' contraction. In our r²SCAN tests against measured cells, insulators' volumes were typically 2% too large with Pr or Nd and 1 to 2% too small with Dy to Tm, against 0.5% too large with Y, La or Lu."], "structure": {"cell": {"a": 4.565, "b": 17.819, "c": 12.054}, "sites": [["Cs", "4c", 0, 0.2529, 0.25], ["Dy", "4a", 0, 0, 0], ["Zn", "4c", 0, 0.5357, 0.25], ["Te", "4c", 0, 0.9418, 0.25], ["Te", "8f", 0, 0.3851, 0.5602]], "relaxed_in": "BLYP", "starting_structure": "a measured one from the Crystallography Open Database", "before_relaxation": {"space_group": "Cmcm", "cell": {"a": 4.384, "b": 16.709, "c": 11.619}, "sites": [["Cs", "4c", 0, 0.2558, 0.25], ["Dy", "4a", 0, 0, 0], ["Zn", "4c", 0, 0.5395, 0.25], ["Te", "4c", 0, 0.9411, 0.25], ["Te", "8f", 0, 0.3773, 0.5566]]}}, "values": {"volume_Å3_per_atom": 40.85, "density_g_per_cm3": 5.04, "formation_energy_eV_per_atom": -1.179, "band_gap_eV": 1.44, "least_direct_gap_eV": 1.44, "magnetic_order_without_4f_moments": "none"}, "measured": ["Measured at 153 K: a = 4.384 Å, b = 16.709 Å and c = 11.619 Å (Yao et al., Inorganic Chemistry, 2004; COD 4312033). The relaxed volume is 15.2% larger. In the measured cell, the relaxed fractional coordinates put every atom within 0.14 Å of its measured place."], "notes_on_the_results": {"notes": ["Relaxed CsDyZnTe₃: space group Cmcm, 12 atoms in the primitive cell, 40.85 Å³ per atom, 5.04 g/cm³", "Neighbours: Cs has 8 Te (4 at 4.06, 2 at 4.07 and 2 at 4.42 Å). Dy has 6 Te (4 at 3.15 and 2 at 3.19 Å) [DyTe₆ octahedron]. Zn has 4 Te (2 at 2.69 and 2 at 2.83 Å) [ZnTe₄ tetrahedron, angles 107 to 117°]. Te1 has 2 Zn at 2.83 Å (107° apart), 2 Dy at 3.19 Å and 2 Cs at 4.07 Å. Te2 has 1 Zn at 2.69 Å, 2 Dy at 3.15 Å and 3 Cs (2 at 4.06 and 1 at 4.42 Å). The shortest Dy–Zn distance is 3.83 Å.", "Formation energy: −1.179 eV per atom, from bcc Cs (space group Im-3m), hcp Dy (space group P6_3/mmc), hcp Zn (space group P6_3/mmc) and trigonal Te (space group P3_121).", "Magnetism: no moments survive from a start with parallel spins. Dy's 4f moment is left out, since its 4f electrons are held in the core.", "Band gap (BLYP): 1.44 eV, direct, at Γ. Spin–orbit coupling, which is left out, may narrow this gap. In our tests on 257 tellurides, pooled over methods from PBE and r²SCAN to hybrids and G₀W₀, it took 0.2 eV off the gap in the median, and up to 0.6."]}, "run_times": {"this_calculation": ["Our DFT code, BLYP single point (12 atoms, 24 k-points, spin-polarised): 48 s on 4 vCPUs (Intel Xeon).", "Our DFT code, BLYP relaxation (12 atoms, 24 k-points, 9 steps): 2.8 min on 4 vCPUs (Intel Xeon).", "Our DFT code, BLYP relaxation (12 atoms, 96 k-points, 2 steps): 25 s on 16 vCPUs (Intel Xeon).", "Our DFT code, BLYP single point with band energies, 2 runs (12 atoms, 24 k-points): 21 s (bands at 4 k-points) and 50 s (bands at 48 k-points) on 4 vCPUs (Intel Xeon).", "Together these used 26 vCPU-minutes."]}}